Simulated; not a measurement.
{"step": "SiCl2F* → SiCl2* + F*", "face": "CsCl-type RuSi(110)", "about": "Part of a network of reactions for the thermal atomic layer deposition of RuSi on itself. The slab was cut from the crystal at rev-vdW-DF2's lattice (a = 2.931 Å), and is 6.3 Å thick, with its lowest 50% of atoms held and Ru and Si outermost. In rev-vdW-DF2 it had the lowest surface energy of 8 endings of 5 low-index faces that aren't polar, each in its smallest cell, at chemical potentials midway between those of the film's equilibria with its two neighbouring solids. In rev-vdW-DF2's tests of this slab with Cl, CO and an adatom, a finer k-mesh than the energies' moved an energy of adsorption by up to 0.03 eV (1.5%), a wider cell (where the site was the same) by 0.02 eV (1.1%), and more held layers by 0.04 eV (2.2%), where the percentages are of those energies' mean size. The film is taken to be this form of the crystal, though it may grow in another, or be amorphous.", "method": "Plane-wave PAW DFT in our DFT code. rev-vdW-DF2 made the structures and vibrations, from starts that learned potentials proposed, and r²SCAN+rVV10, optB88-vdW and RPBE are single points on those structures. optB88-vdW is close kin to rev-vdW-DF2, so their agreement shows little, and RPBE has no dispersion, so it binds large fragments too weakly. A star marks what is adsorbed. Each fragment is alone in its cell on a clean face, where a film that grows is crowded and rough. Energies are electronic, with no zero-point energy unless they say so. The slab is Ru32Si32, with its lowest 32 atoms held, in a cell of 0.97 nm² by 22.5 Å, with a dipole correction. Its k-mesh is 2×2 shifted for structures and 3×3 for energies, which are extrapolated from a Gaussian smearing of 0.2 eV. Each energy had a search for lower electronic states. rev-vdW-DF2's also tested for a magnet, and the other methods have spin only where it found one. Wavenumbers are with the slab held still, so by the reduced mass the stretch of a bond to one of its atoms is too low, by up to about half where that atom is much the lighter. Reactants and products are each at their lowest found, and apart, from runs that aren't among those timed here. Atoms count as bonded within 1.22 times the sum of their covalent radii plus 0.1 Å, and hollows of different stacking aren't told apart.", "search": "The learned potential PET-MAD began 18 scans and 40 guesses with the bonds half made, and refined the lowest, which it also tried at 24 other places. Another learned potential climbed from 32 copies of the lowest tops. DFT tried 2 of the lowest paths, and a lower one may exist. Moves between sites and conformers are taken to be faster than the step. One calculator jumped between all these structures, which is the likely cause of any warning on its trajectory's energy.", "known_errors": ["Against 15 barriers of small molecules on Ru, Rh, Ir and NiAl, derived from measurements (three are those of functionals that match molecular beams, one of them RPBE), the mean absolute error was 0.41 eV (46% of the mean size) in rev-vdW-DF2, 0.50 (55%) in r²SCAN+rVV10, 0.35 (39%) in optB88-vdW and 0.16 (18%) in RPBE. On average rev-vdW-DF2 put the 7 from the gas 0.56 eV (77%) too low, the 5 splittings on the surface 0.29 eV (31%) too low and the 3 recombinations 0.28 eV (22%) too high. In rev-vdW-DF2, 29 differences between them of over 0.2 eV (0.87 on average) were 58% off, and 86% had the right sign. So rev-vdW-DF2 missed our pass mark (0.2 eV and 25%, with differences under 50% off and 85% right in sign). RPBE met it. Trends between faces are barely tested. No measured case had a halogen, a precursor or a large ligand, or was on Mo or a silicide.", "A random 162 steps were searched again on PET-MAD alone, about three times as hard and from another seed. In rev-vdW-DF2 its top was over 0.1 eV lower (about 14% of a typical barrier) in 24, and that much higher in 11. Only 10 of the lower ones were converged saddles that lead to the products, and those were at most 0.5 eV lower.", "As a test of the program alone, VASP made r²SCAN+rVV10 single points on the same structures for 1099 steps of smaller fragments without spin. Its barriers differed from our DFT code's by a mean 0.004 eV (0.6% of their mean size), and by at most 0.03."], "outcome": "The top is a saddle that was converged on DFT's forces, with a negative curvature along its mode. DFT relaxations from its two sides gave the structures before and after it. Those could stop at 0.05 eV/Å, so either may be a shelf and no true minimum.", "top_above_the_reactants_eV": {"rev-vdW-DF2": 1.1, "r²SCAN+rVV10": 1.24, "optB88-vdW": 1.03, "RPBE": 1.11, "range": "0.21 eV, 19% of their mean size (0.21 eV without RPBE)"}, "reaction_energy_eV": {"rev-vdW-DF2": 0.71, "r²SCAN+rVV10": 0.88, "optB88-vdW": 0.62, "RPBE": 0.58, "range": "0.30 eV, 43% of their mean size (0.26 eV without RPBE)", "signs": "agree"}, "rates": {"about": "By transition-state theory, at kT/h over the highest in free energy of the top and the two sides, with no tunnelling, diffusion or count of equivalent paths. Where two fragments meet, a constant is per site, and is to be multiplied by both coverages. The adsorbate's atoms vibrate harmonically on a rigid slab, with imaginary modes and those under 50 cm⁻¹ raised to that, which understates the entropy of what is loosely bound.", "°C": [200, 300, 400], "forward": {"rev-vdW-DF2_zero_point_change_to_the_top_eV": -0.02, "rev-vdW-DF2_prefactor_over_the_top_at_300_°C_per_s": "2.4e+12", "log10_rate_constant_per_s": {"rev-vdW-DF2": [0.9, 2.9, 4.3], "r²SCAN+rVV10": [-0.6, 1.7, 3.3], "optB88-vdW": [1.6, 3.5, 4.9], "RPBE": [0.8, 2.8, 4.3], "range": [2.2, 1.8, 1.6], "range_without_RPBE": [2.2, 1.8, 1.6]}}, "backward": {"rev-vdW-DF2_zero_point_change_to_the_top_eV": 0.0, "rev-vdW-DF2_prefactor_over_the_top_at_300_°C_per_s": "9.8e+11", "log10_rate_constant_per_s": {"rev-vdW-DF2": [7.9, 8.6, 9.1], "r²SCAN+rVV10": [8.1, 8.8, 9.3], "optB88-vdW": [7.6, 8.4, 8.9], "RPBE": [6.3, 7.3, 8.0], "range": [1.8, 1.5, 1.3], "range_without_RPBE": [0.5, 0.4, 0.4]}}}, "in_rev-vdW-DF2": {"apart": {"SiCl2F*": "Si to 1 Ru; Cl to 1 Ru", "SiCl2*": "Si to 2 Ru and 2 Si", "F*": "F to 1 Si"}, "along_the_path": {"before": {"eV_against_the_top_on_the_structures_mesh": -1.13, "parting_F1–Si2_Å": 1.61, "bonded": "Si to 1 Ru; Cl to 1 Ru"}, "top": {"eV_against_the_top_on_the_structures_mesh": 0.0, "parting_F1–Si2_Å": 2.8, "bonded": "F to 1 Si; Si to 1 Ru and 1 Si; Cl to 1 Ru"}, "after": {"eV_against_the_top_on_the_structures_mesh": -0.03, "parting_F1–Si2_Å": 3.2, "bonded": "F to 1 Si; Si to 1 Ru and 1 Si; Cl to 1 Ru"}}, "at_the_top": {"bonds_to_the_slab_Å": {"F1–Si(s)": [1.66], "Si2–Ru(s)": [2.24], "Si2–Si(s)": [2.93], "Cl3–Ru(s)": [2.74]}, "own_bonds_Å": {"Si2–Cl3": 2.13, "Si2–Cl4": 2.05}, "bader_charge_e": -0.6, "bader_charges_e": {"F1": -0.88, "Si2": 1.65, "Cl3": -0.67, "Cl4": -0.71}, "work_function_eV": {"clean": 5.14, "with_it": 5.08}, "d_band_centre_of_the_bonded_atoms_when_clean_eV": -1.33, "largest_move_of_a_slab_atom_Å": 0.6, "wavenumbers_cm-1": "18i 45 91 116 123 140 150 187 245 445 546 572", "structure_Å": "F1 0.00 0.00 2.24; Si2 -1.72 2.21 2.10; Cl3 -2.95 0.54 2.61; Cl4 -1.54 3.23 3.88; Si(s) -0.06 0.07 0.58; Si(s) -3.63 2.53 -0.09; Ru(s) -1.01 2.39 -0.01; Ru(s) -2.69 0.03 -0.07"}}, "run_times": ["a search for a fragment's poses with the learned potential PET-MAD (68 atoms): 199 s on 16 vCPUs (AMD EPYC).", "a search for a step's saddles with the learned potential PET-MAD (68 atoms): 879 s on 16 vCPUs (AMD EPYC).", "rev-vdW-DF2 search for a saddle and its ends in our DFT code, with the learned potential PET-MAD choosing the steps, 2 runs (68 atoms): 101 to 372 s each on 16 vCPUs (AMD EPYC).", "rev-vdW-DF2 relaxation of a slab in our DFT code (64 atoms): 22 s on 16 vCPUs (AMD EPYC).", "rev-vdW-DF2 single point on a slab in our DFT code, with a search for lower electronic states, 3 runs (64 to 68 atoms): 13 to 148 s each on 16 vCPUs (AMD EPYC).", "r²SCAN+rVV10 single point on a slab in our DFT code, with a search for lower electronic states, 2 runs (64 to 68 atoms): 57 to 92 s each on 16 vCPUs (AMD EPYC).", "optB88-vdW single point on a slab in our DFT code, with a search for lower electronic states, 2 runs (64 to 68 atoms): 25 to 43 s each on 16 vCPUs (AMD EPYC, Intel Xeon).", "RPBE single point on a slab in our DFT code, with a search for lower electronic states, 2 runs (64 to 68 atoms): 15 to 30 s each on 16 vCPUs (AMD EPYC).", "searches for saddles and their ends with a learned potential, and not DFT (68 atoms): 29 s on one shared H100.", "rev-vdW-DF2 force constants of an adsorbate by finite differences in our DFT code (68 atoms): 301 s on 16 vCPUs (Intel Xeon)."]}